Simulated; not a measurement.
{"formula": "Ba2Hf7O16", "space_group": "R-3", "property": "band gap", "method": {"name": "HSE06, without phonons or spin–orbit coupling, but for the values that name the coupling", "program": "dft"}, "notes": ["HSE06's band edges were sought on its k-mesh, at points where the ground state's bands lie at or near their edges, and where its own levels pointed to a narrower gap. So a place that symmetry doesn't fix is usually taken from those bands, and is only rough.", "The change that spin–orbit coupling makes to the gap is from HSE06 made self-consistent with it.", "Coordinates of k are in the reciprocal axes of the conventional cell."], "values": {"band_gap_eV": 5.71, "gap_type": "indirect", "valence_top_at": "zone-boundary point k = (0, 0, 1.5)", "conduction_bottom_at": "near k = (0.67, −0.34, 0.51)", "least_direct_gap_eV": 5.93, "least_direct_gap_at": "near k = (0.53, −0.31, 1.44)", "band_gap_with_spin_orbit_eV": 5.71, "least_direct_gap_with_spin_orbit_eV": 5.92}, "structure": {"cell": {"a": 6.437, "c": 27.028}, "sites": [["Ba", "6c", 0, 0, 0.3339], ["Hf", "3a", 0, 0, 0], ["Hf", "18f", 0.0028, 0.3672, 0.8835], ["O", "6c", 0, 0, 0.2337], ["O", "6c", 0, 0, 0.4328], ["O", "18f", 0.0053, 0.2677, 0.9549], ["O", "18f", 0.0126, 0.285, 0.1373]], "relaxed_in": "r²SCAN", "starting_structure": "a calculated one from the Materials Project"}, "ground_state": {"method": "r²SCAN", "program": "dft", "energy_above_hull_meV_per_atom": 46, "band_gap_eV": 4.62, "band_gap_with_spin_orbit_eV": 4.61, "magnetic_order": "none"}, "notes_on_the_results": {"on_the_method": {"known_error": "In our tests on crystals other than halides to which it gave 4 to 6 eV, HSE06 missed 14 measured band gaps by 0.4 eV on average, nearly always too narrow, and 28 edges of absorption by as much, either way."}}, "run_times": {"this_property": ["HSE06 single point with band energies, 2 runs (25 atoms): 29 s (16 k-points, bands at 3 k-points) and 40 s (25 k-points, bands at 6 k-points) on 16 vCPUs (AMD EPYC).", "HSE06+SOC single point with band energies (25 atoms, 16 k-points, bands at 3 k-points): 2.7 min on 32 vCPUs (AMD EPYC).", "Together these used 1.7 vCPU-hours."]}}